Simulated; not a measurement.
{"formula": "FeNbO4", "space_group": "P2/c", "property": "surface energy and band edges", "of": {"face": "(0 1 1)", "termination": "O, with Fe at 0.16 Å beneath it as cut"}, "method": {"name": "r²SCAN+U (U = 2.5 eV on Fe) on a slab, with HSE06 for the band edges that are marked so", "program": "dft", "known_error": "Magnets with a gap are untested, and on ten faces of other crystals ionisation energies were on average 0.8 eV too low in r²SCAN and 0.4 eV off in HSE06, and up to 1.7 and 1.1 too low. No slab in those tests had a U."}, "notes": ["The slab was started in the crystal's magnetic order, and no other was tried at the face.", "The band edges are the crystal's own, and leave out the face's states in the gap.", "The moments are sizes, for each element's outermost atoms, however deep those lie. Each is within a sphere whose radius is about 0.4 of its atom's shortest bond, so a change in that bond at the face changes the value by that alone.", "The cut breaks 11.4 Fe–O (1.97 to 2.02 Å) and 5.7 Nb–O (2.16 Å) bonds per nm², for the two new faces together.", "With a U, the d or f electrons at a face may have several states, and no other was sought.", "The slab is bare and stoichiometric. A learned potential (PET-OMat) chose its cut and starting positions, from which r²SCAN+U relaxed it, with its middle held. A reconstruction may have been missed.", "The remaining notes are on the crystal's structure and ground state.", "In our tests on oxides, the gap in r²SCAN with a U missed measured ones by 0.5 eV on average, and was about as often too wide as too narrow.", "r²SCAN+U can choose the wrong magnetic order, or give one to a crystal that really has none."], "structure": {"cell": {"a": 4.667, "b": 5.631, "c": 4.994, "beta": 90.55}, "sites": [["Fe", "2e", 0, 0.1695, 0.25], ["Nb", "2f", 0.5, 0.684, 0.25], ["O", "4g", 0.2315, 0.1153, 0.917], ["O", "4g", 0.275, 0.3873, 0.4237]], "relaxed_in": "r²SCAN+U (U = 2.5 eV on Fe)", "starting_structure": "a measured one from the Crystallography Open Database", "slab": {"atoms": 120, "thickness_A": 18.7, "surface_cell": {"a": 7.53, "b": 9.33, "gamma": 89.6}}}, "values": {"surface_energy_J_per_m2": 1.09, "ionisation_energy_eV": 6.79, "electron_affinity_eV": 4.2, "ionisation_energy_hse06_eV": 7.48, "electron_affinity_hse06_eV": 3.91, "gap_at_face_eV": 2.31, "empty_surface_states_below_conduction_bottom_eV": 0.28, "tensile_surface_stress_averaged_over_directions_N_per_m": 0.3, "outer_atoms_move_out_from_slab_middle_A": {"O": -0.05}, "moment_within_spheres_of_topmost_atoms_μB": {"Fe": 3.76}, "their_moment_within_spheres_in_the_crystal_μB": {"Fe": 3.99}}, "ground_state": {"method": "r²SCAN+U", "program": "dft", "energy_above_hull_meV_per_atom": 0, "magnetic_order": "antiferromagnetic"}, "run_times": {"this_property": ["The learned potential PET-OMat, first guess at the structure, which DFT may not use (24 atoms): 11 s on 4 vCPUs (Intel Xeon).", "The learned potential PET-OMat, screening and relaxations of candidate slabs, 4 runs: from 60 s (at most 96 atoms, 1 face) to 4.7 min (at most 200 atoms, 3 faces) on 16 vCPUs, summing to 10 min.", "r²SCAN+U relaxation in a fixed cell, 6 runs (spin-polarised, cell with vacuum): from 33 s (48 atoms, 8 k-points, 5 steps) to 4.9 min (120 atoms, 6 k-points, 8 steps) on 16 vCPUs (Intel Xeon), summing to 12 min.", "r²SCAN+U single point, 12 runs (spin-polarised): from 13 s (24 atoms, 60 k-points) to 3.4 min (120 atoms, 9 k-points, cell with vacuum) on 16 vCPUs (Intel Xeon), summing to 12 min.", "r²SCAN+U single point with band energies, 3 runs (spin-polarised, cell with vacuum): from 2.7 min (72 atoms, 15 k-points, bands at 22 k-points) to 6.8 min (120 atoms, 9 k-points, bands at 17 k-points) on 16 vCPUs (Intel Xeon), summing to 14 min.", "r²SCAN+U single point with band energies (24 atoms, 36 k-points, bands at 1 k-point, spin-polarised): 28 s on 4 vCPUs (Intel Xeon).", "HSE06 single point with band energies (24 atoms, 36 k-points, bands at 6 k-points, spin-polarised): 68 s on 16 vCPUs (Intel Xeon).", "HSE06 single point, 3 runs (spin-polarised, cell with vacuum): from 2.8 min (48 atoms, 6 k-points) to 4.8 min (72 atoms, 6 k-points) on 16 vCPUs (Intel Xeon), summing to 12 min.", "Together these used 17 vCPU-hours.", "These runs were for 3 cuts of its faces together."]}}